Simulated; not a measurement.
{"property": "XPS core-level shifts at a defect", "host": "monoclinic HfO₂", "formula": "HfO2", "space_group": "P2_1/c", "defect": "La on a site of Hf next to an interstitial H", "symbol": "La_Hf–H_i(-2)", "charge": -2, "series": ["Core-level shifts of the host's atoms around a guest on a site of Hf next to an interstitial H in monoclinic HfO₂"], "method": "Every value is calculated by DFT, and not measured, in the plane-wave PAW program VASP 6.6.1. The cell has 144 sites, on a lattice from r²SCAN in our DFT code, with one mean-value k-point, a cutoff of 410 eV and the PAW files H, Hf_sv_GW, La and O. The start is the lowest state of this charge in an earlier search of many sites, shapes and spins, in r²SCAN and HSE06. Its relaxation is in the meta-GGA r²SCAN, as a closed shell. That state's bonds, charges and core levels are used to choose at most three atoms, within 5.5 Å of the defect. On that structure, r²SCAN, the screened hybrid HSE06 and the GGA PBEsol give each one's binding energy as the difference of two total energies (ΔSCF), without and with a whole core hole. Its electron leaves the cell, the valence electrons relax, and the atoms and the other core electrons are held. The hole has no spin, and there is no spin–orbit coupling. Such an energy holds a constant of the PAW file, so only its shift is given, from a reference in the same supercell. Our own code aligns each cell with the perfect one by its far atoms' core levels, and takes out the potential of a charged defect's images, as Kumagai and Oba's point charges (Phys. Rev. B 89, 195205) in the crystal's calculated static permittivity. Bader charges are from critic2, with the smooth valence density summed in the whole density's basins, so they can differ from all-electron ones. The warm-ups start from neutral atoms' density, which in a charged cell draws a harmless warning from VASP's mixer (BRMIX).", "definitions": "A positive shift is to a higher binding energy. It's that between two peaks of one sample, with one Fermi level, in the limit of few defects. A defect that moves the Fermi level also moves all the peaks together, which isn't counted. A charged defect's own potential is counted, with no screening by free carriers or by a nearby defect of the other sign. The initial-state part is from the Kohn–Sham core level in the ground state, and the screening part is the rest, which is negative where the electrons screen the hole better than at the reference. The final state is the one that an SCF with a closed shell reached, and there are no satellites, widths or intensities. Few atoms lie beside a dilute defect, so a shift doesn't show that its peak could be seen. A small v is a vacancy.", "lab_check": "This method missed its lab check, whose mark was a mean miss of 25%. On 36 shifts of a host's atom with one or two known bonds changed, r²SCAN's mean miss was 0.63 eV, or 56% of the measured shifts' mean size (59% in HSE06 and 52% in PBEsol). Of the 34 that were measured at 0.3 eV or more, it gave 33 the right sign and 1 almost no shift, but it gave the smaller shift of Si–H in silicon the wrong sign. All are lines of O, C, Si, Ge or As, so no metal's line was checked, and none was measured at a lone defect in a bulk crystal. They are of the same bond at a surface, at an interface or in a film, where its strain, screening and charge differ. Our shift was too large in 13 of the 14 where our defect was charged (mostly O–H), and too small in 15 of the 22 where it was neutral. On 6 shifts between two forms of a guest, mostly in heavily doped or implanted samples, r²SCAN's mean miss was 2.55 eV (89%), with every sign right. Most of that miss is from two shifts in SiO₂ between forms of opposite charge, which it made about 2.5 times too large.", "known_error": "In our tests in r²SCAN, a cell about twice as large moved 35 shifts at 16 charged defects by a mean 0.02 eV (1.5% of their mean size) and at most 0.08, and 12 shifts at 6 neutral ones by a mean 0.04 eV (6%) and at most 0.15, at a deep defect in silicon. A cutoff of 600 eV with harder PAW files for the light elements moved 20 shifts by a mean 0.01 eV (0.7%). Like atoms' core levels in the perfect cells differ by up to 0.04 eV, and mostly by under 0.01, so a shift of under 0.1 eV means little. Searching 61 defects again, with three times the random moves, found a lower state at 7 of their 183 stable charges (4%).", "notes": ["H has no core level.", "La's own line isn't given, as charge that falls into its 4f shell splits that line.", "In our tests on a few gas molecules, this PAW file for Hf, with its frozen core, made Hf 4f shifts from the HfO₂ molecule's line about 0.3 eV (19%) larger than all-electron ΔSCF's in PySCF."], "lines": [{"line": "O 1s", "atom": "O7", "which": "the O whose bonds the defect changes most, or one of several such, which is on or near a site of its own, 2.3 Å from the nearest part of the defect", "neighbours_in_r²SCAN": "2 Hf at 1.98 to 2.08 Å, 1 La at 2.28 Å and 1 O at 2.42 Å", "Bader_charge_in_r²SCAN_e": -1.28, "against": "the line of O on the same kind of site in the perfect crystal", "shift_eV": {"r²SCAN": -1.02, "HSE06": -1.03, "PBEsol": -0.95}, "shift_from_the_mean_line_of_all_its_sites_eV": {"r²SCAN": -1.26, "HSE06": -1.29, "PBEsol": -1.19}, "agreement_between_methods": "The three methods agree on the sign. They span 0.08 eV, or 8% of their mean size.", "parts_in_r²SCAN_eV": {"initial_state": -0.89, "screening": -0.13}, "alignment_and_images_included_in_r²SCAN_eV": -0.25, "reference_sites_in_r²SCAN": [{"share": 0.5, "neighbours": "4 Hf at 2.14 to 2.25 Å", "Bader_charge_e": -1.35, "shift_from_the_mean_eV": 0.24}, {"is_this_atom's": true, "share": 0.5, "neighbours": "3 Hf at 2.04 to 2.14 Å", "Bader_charge_e": -1.29, "shift_from_the_mean_eV": -0.24}]}, {"line": "Hf 4f", "atom": "Hf4", "which": "the Hf whose bonds the defect changes most, or one of several such, which is on or near a site of its own, 2.1 Å from the nearest part of the defect", "neighbours_in_r²SCAN": "7 O at 1.98 to 2.33 Å and 1 H at 2.10 Å", "Bader_charge_in_r²SCAN_e": 2.59, "against": "the line of Hf in the perfect crystal", "shift_eV": {"r²SCAN": -0.68, "HSE06": -0.7, "PBEsol": -0.67}, "agreement_between_methods": "The three methods agree on the sign. They span 0.03 eV, or 4% of their mean size.", "parts_in_r²SCAN_eV": {"initial_state": -0.55, "screening": -0.13}, "alignment_and_images_included_in_r²SCAN_eV": -0.24, "reference_sites_in_r²SCAN": [{"neighbours": "7 O at 2.04 to 2.25 Å", "Bader_charge_e": 2.65}]}], "structure_in_r²SCAN": {"shape": "One La lies on a 7-fold site of Hf, with 7 O at 2.24 to 2.50 Å and 1 H at 2.58 Å. One H lies between the sites, with 2 Hf at 2.05 to 2.10 Å and 4 O at 2.24 to 2.31 Å. Those two atoms are 2.58 Å apart.", "largest_force_eV_per_Å": 0.02, "triplet_above_the_closed_shell_at_this_structure_and_k_point_eV": 4.18, "nearest_and_most_shifted_atoms": {"columns": "atom, x, y and z (Å from the defect's middle), Bader charge (e), and initial-state shift (eV; Hf 4f and O 1s) from its own site in the perfect crystal, or for one of the defect's own atoms from its reference", "rows": ["La1 1.188 0.203 -0.458 +2.12 –", "H2 -1.188 -0.203 0.458 -0.57 –", "Hf3 -1.897 -0.130 2.378 +2.59 -0.41", "Hf4 -1.507 -2.215 -0.054 +2.59 -0.55", "O5 0.215 2.116 0.196 -1.28 -0.76", "O6 -0.841 -1.840 1.954 -1.30 -0.37", "O7 -0.241 -1.351 -1.311 -1.28 -0.89", "O8 -2.672 1.421 1.096 -1.35 -0.38", "O9 -3.218 -1.200 0.895 -1.35 -0.48", "O10 2.124 -1.326 1.028 -1.35 -0.52", "O11 0.524 1.007 -2.583 -1.29 -0.65", "O12 2.598 -1.353 -1.800 -1.33 -0.55", "O13 2.577 1.428 1.214 -1.35 -0.60", "O14 3.006 1.483 -1.600 -1.35 -0.62", "O15 -0.168 0.914 2.701 -1.31 -0.22", "O16 -2.137 1.422 -1.515 -1.36 -0.36", "O17 0.181 -1.521 -3.684 -1.27 -0.53"]}, "primitive_cell_Å": ["5.1136 0.0000 -0.0068", "0.0000 5.1816 0.0000", "-0.8647 0.0000 5.2237"], "supercell_matrix": [[-1, 2, -1], [1, 2, 1], [2, -1, -1]], "nearest_image_Å": 12.4}, "run_times": ["r²SCAN relaxation in VASP, with core levels and a triplet's single point (145 atoms): 948 s on 16 vCPUs (AMD EPYC).", "r²SCAN relaxation of the perfect cell in VASP, with core levels and Bader charges (144 atoms): 341 s on 16 vCPUs (AMD EPYC).", "r²SCAN single point in VASP, and its Bader charges in critic2, 2 runs (144 to 145 atoms): 248 to 274 s each on 16 vCPUs (AMD EPYC).", "r²SCAN single points without a core hole and with each, in VASP, from a semilocal warm-up, 3 runs (144 to 145 atoms): 580 to 891 s each on 16 vCPUs (AMD EPYC, Intel Xeon).", "HSE06 single point without a core hole, in VASP, from a semilocal warm-up, 2 runs (144 to 145 atoms): 1,096 to 2,003 s each on 16 vCPUs (AMD EPYC, Intel Xeon).", "HSE06 single point with a core hole, in VASP, from a semilocal warm-up, 5 runs (144 to 145 atoms): 1,254 to 1,870 s each on 16 vCPUs (AMD EPYC, Intel Xeon).", "PBEsol single points without a core hole and with each, in VASP, from a semilocal warm-up, 3 runs (144 to 145 atoms): 370 to 663 s each on 16 vCPUs (AMD EPYC).", "PBEsol single point without a core hole, in VASP, from a semilocal warm-up (144 atoms): 222 s on 16 vCPUs (AMD EPYC)."]}